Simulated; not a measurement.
{"formula": "La6PtSe2S3", "space_group": "C2/m", "property": "electric field gradients and quadrupole couplings", "method": {"name": "r²SCAN+rVV10", "program": "dft", "known_error": "In our tests on 74 crystals, 83 quadrupole couplings of various elements lay typically 10% from the measured ones, and within 25% four times in five, though small ones can be far off."}, "notes": ["The gradients are for atoms at rest. Vzz is the tensor's principal value of largest size. A coupling is the size of eQVzz/h, for the isotope's tabulated quadrupole moment Q (Stone, IAEA, INDC(NDS)-0833, 2021). A site's number counts its element's sites in the structure's order.", "Spin–orbit coupling is left out, which can move the gradients at and beside Pt. In our tests it moved some heavy elements' by next to nothing, and Bi's in Bi₂Se₃ by over half."], "caution": "Some of these results are doubtful; see the notes after them.", "structure": {"cell": {"a": 18.565, "b": 4.177, "c": 8.477, "beta": 102.93}, "sites": [["La", "4i", 0.1635, 0, 0.5922], ["La", "4i", 0.1706, 0, 0.0772], ["La", "4i", 0.4983, 0, 0.2402], ["Pt", "2a", 0, 0, 0], ["Se", "4i", 0.3321, 0, 0.6635], ["S", "2c", 0, 0, 0.5], ["S", "4i", 0.3335, 0, 0.1672]], "relaxed_in": "r²SCAN+rVV10", "starting_structure": "a calculated one from the Alexandria database"}, "values": {"sites": {"La1": {"Vzz_1e21_V_per_m2": 1.82, "asymmetry": 0.31, "Vzz_axis": "along its bonds to S and Se", "isotope": "139La", "quadrupole_coupling_size_MHz": 9.09, "highest_NQR_line_MHz": 1.93}, "La2": {"Vzz_1e21_V_per_m2": -5.55, "asymmetry": 0.13, "Vzz_axis": "along its bonds to Pt and S", "isotope": "139La", "quadrupole_coupling_size_MHz": 27.6, "highest_NQR_line_MHz": 5.91}, "La3": {"Vzz_1e21_V_per_m2": -1.49, "asymmetry": 0.92, "Vzz_axis": "at 78° to its shortest bond (to Pt)", "isotope": "139La", "quadrupole_coupling_size_MHz": 7.41, "highest_NQR_line_MHz": 1.44}, "Pt": {"Vzz_1e21_V_per_m2": null}, "Se": {"Vzz_1e21_V_per_m2": 1.23, "asymmetry": 0.18}, "S1": {"Vzz_1e21_V_per_m2": 0.97, "asymmetry": 0.52, "isotope": "33S", "quadrupole_coupling_size_MHz": 1.62, "highest_NQR_line_MHz": 0.848}, "S2": {"Vzz_1e21_V_per_m2": 0.79, "asymmetry": 0.06, "isotope": "33S", "quadrupole_coupling_size_MHz": 1.33, "highest_NQR_line_MHz": 0.665}}}, "ground_state": {"method": "r²SCAN+rVV10", "program": "dft", "energy_above_hull_meV_per_atom": 29, "magnetic_order": "none"}, "notes_on_the_results": {"notes": ["In 10²¹ V/m², Vzz comes out as −39.0 (asymmetry 0.37) at Pt. That isn't given as a value, since it's what is left of large parts that cancel, on which our codes have disagreed.", "At La3, a coarser mesh of k-points changes the gradient by 8%.", "At Se, S1 and S2, a coarser mesh of k-points may change the gradient by up to a quarter, or by 0.04 × 10²¹ V/m² where it is small.", "Where the asymmetry is near 1, Vzz's sign and axis say little."]}, "run_times": {"this_property": ["r²SCAN+rVV10 single point with electric field gradients, 2 runs (12 atoms): 18 s (288 k-points) and 29 s (648 k-points) on 16 vCPUs (AMD EPYC)."]}}